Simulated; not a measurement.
{"series": "XPS lines: A vacancy of O, in a stack of amorphous HfO₂ between TaN(001) electrodes with 4.8 more O per nm², by its depth", "what_changes": "its depth. The atom with the hole differs too, as each member says", "about": "These values are gathered from the members' own records, and the series may have further members that aren't given here. A pair of members is compared in the methods that have both. The methods disagree on it if two put it in opposite orders, each by more than any stated margin, and it's otherwise too close to tell if one is within that margin. Signs are counted likewise. A percentage is null where the mean size is within the margin. Agreement between methods doesn't show that they're right.", "quantities": [{"quantity": "the change that the defect makes in an atom's Hf 4f binding energy, in eV", "methods_and_checks": ["XPS binding energies by ΔSCF in VASP 6.6.1, with plane waves to 420 eV and PAW potentials, in the meta-GGA r²SCAN, the meta-GGA LAK and the GGA PBEsol, each self-consistent. A binding energy is the total energy with one core electron taken from one atom, less the ground state's, with the atoms held. The valence electrons relax about the hole. The hole is spherical and has no spin, and the other core electrons are frozen, so there are no multiplets, spin–orbit splittings, satellites or widths. The structures were relaxed beforehand in our DFT code's r²SCAN. The runs have the one k-point (¼, ¼, 0), 0.2 eV of Gaussian smearing and no spin. The electron goes to the Fermi level, so the cell stays neutral. The hole's periodic images are removed by this study's own model of a Gaussian charge between grounded plates, with the oxide's calculated optical permittivity. The metal's electrons screen the hole, partly on its own atom, whose gain is counted in the bands within about 1 eV of the Fermi level. Holes are made only in the metal and within about 5.5 Å of it, since in so small a cell a further one and its images can pull the oxide's conduction band down to the Fermi level. The defect has the lowest form that a search found near its site, from starts that were built by rule or proposed by learned potentials. It's named as it was built, and its bonds show what it became. Only a few of the added and near atoms have a hole. Most near ones were picked for a bond to an added atom or for the largest change of their potential in our DFT code, so they aren't typical. The Fermi level sets its charge. Its own images are removed by that model too, with the static permittivity and a charge that is fitted to the far atoms' levels. Each binding energy is calculated as a difference from the same line in a gas. A shift uses no measured value. Against measurements, this study's HSE06 values (r²SCAN's at metals) were off on average by 0.32 eV (28.4%) in 55 shifts of atoms at interfaces or defects (with the right sign in 50 of the 51 of 0.3 eV or more), 0.33 eV (12.1%) in 16 shifts between layers (with the right sign in 16 of the 16 of 0.3 eV or more) and 0.42 eV (42% of a typical shift of 1 eV) in 38 lines counted from another element's or from a metal's Fermi level. Our marks are 25% with nine right signs in ten for each of the first two groups, and 0.5 eV for the third. By those, the first misses. Without GeO₂'s values, whose miss led us to change Ge's PAW file, the first group was 0.29 eV (26.6%) off, and the first misses. 49 more measured values have no calculated one. A measured peak's assignment to a bonding is itself often inferred, and some were measured on another shell, as Ga's and Ge's 3d. As a test of the frozen core, HSE06's shifts between gas molecules were set against all-electron ΔSCF in PySCF: Hf 4f was, on average over 3 shifts, 0.29 eV (21%) too large. Each value is one atom's, in one small model, and atoms of one bonding differ by a few tenths of an eV in a glass. The core is frozen but for the hole."], "members": [{"member": "a vacancy of O (built at O263), 2.0 Å into the amorphous HfO₂ from the electrode's outer plane at interface 1: Hf189, 2.4 Å from the defect's centre, with bonds to seven O", "note": "With the defect, N114 lies 2.1 Å from its own site in the clean stack; 6 bonds beyond the defect's own atoms have formed or broken, so the changes include a rearrangement of the stack. In r²SCAN, LAK and PBEsol the hole on Hf189 with the defect takes much of an electron from the metal, so its line is a well-screened state's, up to about 1 eV under the poorly screened one. In r²SCAN and LAK the hole on Hf189 in the clean stack takes much of an electron from the metal, so its line is a well-screened state's, up to about 1 eV under the poorly screened one.", "r²SCAN": 0.1, "LAK": 0.07, "PBEsol": 0.12}, {"member": "a vacancy of O (built at O308), 2.0 Å into the amorphous HfO₂ from the electrode's outer plane at interface 2: Hf208, 2.2 Å from the defect's centre, with bonds to six O and one N", "note": "With the defect, N7 lies 2.7 Å from its own site in the clean stack; N7 has moved onto the site of O308; 4 bonds beyond the defect's own atoms have formed or broken, so the changes include a rearrangement of the stack. In r²SCAN, LAK and PBEsol the hole on Hf208 with the defect takes much of an electron from the metal, so its line is a well-screened state's, up to about 1 eV under the poorly screened one. In r²SCAN, LAK and PBEsol the hole on Hf208 in the clean stack takes much of an electron from the metal, so its line is a well-screened state's, up to about 1 eV under the poorly screened one.", "r²SCAN": -0.4, "LAK": -0.39, "PBEsol": -0.4}], "agreement": {"margin": 0.1, "all methods": {"on_each_member's_sign": {"agree": 1, "disagree": 0, "too_close_to_tell": 1}, "on_each_pair's_order": {"agree": 1, "disagree": 0}}, "LAK against r²SCAN": {"on_each_member's_sign": {"agree": 1, "disagree": 0, "too_close_to_tell": 1}, "on_each_pair's_order": {"agree": 1, "disagree": 0}, "mean_difference": -0.01, "mean_absolute_difference_as_percent_of_the_mean_size": 8.0, "mean_absolute_difference_in_changes_between_members_as_percent_of_their_mean_size": 8.0}, "PBEsol against r²SCAN": {"on_each_member's_sign": {"agree": 1, "disagree": 0, "too_close_to_tell": 1}, "on_each_pair's_order": {"agree": 1, "disagree": 0}, "mean_difference": 0.01, "mean_absolute_difference_as_percent_of_the_mean_size": 4.0, "mean_absolute_difference_in_changes_between_members_as_percent_of_their_mean_size": 4.0}}}, {"quantity": "the change that the defect makes in an atom's N 1s binding energy, in eV", "methods_and_checks": ["XPS binding energies by ΔSCF in VASP 6.6.1, with plane waves to 420 eV and PAW potentials, in the meta-GGA r²SCAN, the meta-GGA LAK and the GGA PBEsol, each self-consistent. A binding energy is the total energy with one core electron taken from one atom, less the ground state's, with the atoms held. The valence electrons relax about the hole. The hole is spherical and has no spin, and the other core electrons are frozen, so there are no multiplets, spin–orbit splittings, satellites or widths. The structures were relaxed beforehand in our DFT code's r²SCAN. The runs have the one k-point (¼, ¼, 0), 0.2 eV of Gaussian smearing and no spin. The electron goes to the Fermi level, so the cell stays neutral. The hole's periodic images are removed by this study's own model of a Gaussian charge between grounded plates, with the oxide's calculated optical permittivity. The metal's electrons screen the hole, partly on its own atom, whose gain is counted in the bands within about 1 eV of the Fermi level. Holes are made only in the metal and within about 5.5 Å of it, since in so small a cell a further one and its images can pull the oxide's conduction band down to the Fermi level. The defect has the lowest form that a search found near its site, from starts that were built by rule or proposed by learned potentials. It's named as it was built, and its bonds show what it became. Only a few of the added and near atoms have a hole. Most near ones were picked for a bond to an added atom or for the largest change of their potential in our DFT code, so they aren't typical. The Fermi level sets its charge. Its own images are removed by that model too, with the static permittivity and a charge that is fitted to the far atoms' levels. Each binding energy is calculated as a difference from the same line in a gas, and put on an absolute scale by the measured N 1s at 405.56 eV in NH₃ (as given in Huang, J. Chem. Theory Comput., 20, 7990, 2024). A shift uses no measured value. Against measurements, this study's HSE06 values (r²SCAN's at metals) were off on average by 0.32 eV (28.4%) in 55 shifts of atoms at interfaces or defects (with the right sign in 50 of the 51 of 0.3 eV or more), 0.33 eV (12.1%) in 16 shifts between layers (with the right sign in 16 of the 16 of 0.3 eV or more) and 0.42 eV (42% of a typical shift of 1 eV) in 38 lines counted from another element's or from a metal's Fermi level. Our marks are 25% with nine right signs in ten for each of the first two groups, and 0.5 eV for the third. By those, the first misses. Without GeO₂'s values, whose miss led us to change Ge's PAW file, the first group was 0.29 eV (26.6%) off, and the first misses. 49 more measured values have no calculated one. A measured peak's assignment to a bonding is itself often inferred, and some were measured on another shell, as Ga's and Ge's 3d. As a test of the frozen core, HSE06's shifts between gas molecules were set against all-electron ΔSCF in PySCF: N 1s was, on average over 5 shifts, 0.07 eV (2%) off. Each value is one atom's, in one small model, and atoms of one bonding differ by a few tenths of an eV in a glass. The core is frozen but for the hole."], "members": [{"member": "a vacancy of O (built at O263), 2.0 Å into the amorphous HfO₂ from the electrode's outer plane at interface 1: N114, 1.2 Å from the defect's centre, with bonds to two Ta and one Hf", "note": "With the defect, N114 lies 2.1 Å from its own site in the clean stack; 6 bonds beyond the defect's own atoms have formed or broken, so the changes include a rearrangement of the stack. ", "r²SCAN": -1.2, "LAK": -1.2, "PBEsol": -1.24}, {"member": "a vacancy of O (built at O308), 2.0 Å into the amorphous HfO₂ from the electrode's outer plane at interface 2: N7, 0.1 Å from the defect's centre, with bonds to two Hf and one Ta", "note": "With the defect, N7 lies 2.7 Å from its own site in the clean stack; N7 has moved onto the site of O308; 4 bonds beyond the defect's own atoms have formed or broken, so the changes include a rearrangement of the stack.", "r²SCAN": -1.4, "LAK": -1.41, "PBEsol": -1.45}], "agreement": {"margin": 0.1, "all methods": {"on_each_member's_sign": {"agree": 2, "disagree": 0}, "on_each_pair's_order": {"agree": 1, "disagree": 0}}, "LAK against r²SCAN": {"on_each_member's_sign": {"agree": 2, "disagree": 0}, "on_each_pair's_order": {"agree": 1, "disagree": 0}, "mean_difference": -0.005, "mean_absolute_difference_as_percent_of_the_mean_size": 0.4, "mean_absolute_difference_in_changes_between_members_as_percent_of_their_mean_size": 5.0}, "PBEsol against r²SCAN": {"on_each_member's_sign": {"agree": 2, "disagree": 0}, "on_each_pair's_order": {"agree": 1, "disagree": 0}, "mean_difference": -0.045, "mean_absolute_difference_as_percent_of_the_mean_size": 3.5, "mean_absolute_difference_in_changes_between_members_as_percent_of_their_mean_size": 5.0}}}, {"quantity": "the change that the defect makes in an atom's O 1s binding energy, in eV", "methods_and_checks": ["XPS binding energies by ΔSCF in VASP 6.6.1, with plane waves to 420 eV and PAW potentials, in the meta-GGA r²SCAN, the meta-GGA LAK and the GGA PBEsol, each self-consistent. A binding energy is the total energy with one core electron taken from one atom, less the ground state's, with the atoms held. The valence electrons relax about the hole. The hole is spherical and has no spin, and the other core electrons are frozen, so there are no multiplets, spin–orbit splittings, satellites or widths. The structures were relaxed beforehand in our DFT code's r²SCAN. The runs have the one k-point (¼, ¼, 0), 0.2 eV of Gaussian smearing and no spin. The electron goes to the Fermi level, so the cell stays neutral. The hole's periodic images are removed by this study's own model of a Gaussian charge between grounded plates, with the oxide's calculated optical permittivity. The metal's electrons screen the hole, partly on its own atom, whose gain is counted in the bands within about 1 eV of the Fermi level. Holes are made only in the metal and within about 5.5 Å of it, since in so small a cell a further one and its images can pull the oxide's conduction band down to the Fermi level. The defect has the lowest form that a search found near its site, from starts that were built by rule or proposed by learned potentials. It's named as it was built, and its bonds show what it became. Only a few of the added and near atoms have a hole. Most near ones were picked for a bond to an added atom or for the largest change of their potential in our DFT code, so they aren't typical. The Fermi level sets its charge. Its own images are removed by that model too, with the static permittivity and a charge that is fitted to the far atoms' levels. Each binding energy is calculated as a difference from the same line in a gas, and put on an absolute scale by the measured O 1s at 539.9 eV in H₂O (as given in Huang, J. Chem. Theory Comput., 20, 7990, 2024). A shift uses no measured value. Against measurements, this study's HSE06 values (r²SCAN's at metals) were off on average by 0.32 eV (28.4%) in 55 shifts of atoms at interfaces or defects (with the right sign in 50 of the 51 of 0.3 eV or more), 0.33 eV (12.1%) in 16 shifts between layers (with the right sign in 16 of the 16 of 0.3 eV or more) and 0.42 eV (42% of a typical shift of 1 eV) in 38 lines counted from another element's or from a metal's Fermi level. Our marks are 25% with nine right signs in ten for each of the first two groups, and 0.5 eV for the third. By those, the first misses. Without GeO₂'s values, whose miss led us to change Ge's PAW file, the first group was 0.29 eV (26.6%) off, and the first misses. 49 more measured values have no calculated one. A measured peak's assignment to a bonding is itself often inferred, and some were measured on another shell, as Ga's and Ge's 3d. Of the shifts in the first two groups, O's 12 were 0.50 eV (32.1%) off. As a test of the frozen core, HSE06's shifts between gas molecules were set against all-electron ΔSCF in PySCF: O 1s was, on average over 15 shifts, 0.02 eV (1%) off. Each value is one atom's, in one small model, and atoms of one bonding differ by a few tenths of an eV in a glass. The core is frozen but for the hole."], "members": [{"member": "a vacancy of O (built at O263), 2.0 Å into the amorphous HfO₂ from the electrode's outer plane at interface 1: O243, 1.8 Å from the defect's centre, with bonds to two Hf and two Ta", "note": "With the defect, N114 lies 2.1 Å from its own site in the clean stack; 6 bonds beyond the defect's own atoms have formed or broken, so the changes include a rearrangement of the stack. ", "r²SCAN": 0.09, "LAK": 0.08, "PBEsol": 0.1}, {"member": "a vacancy of O (built at O137), 3.8 Å into the amorphous HfO₂ from the electrode's outer plane at interface 2: O261, 1.9 Å from the defect's centre, with bonds to three Hf", "r²SCAN": 0.47, "LAK": 0.52, "PBEsol": 0.36}, {"member": "a vacancy of O (built at O137), 3.8 Å into the amorphous HfO₂ from the electrode's outer plane at interface 2: O312, 1.8 Å from the defect's centre, with bonds to two Hf and one Ta", "r²SCAN": 0.84, "LAK": 0.87, "PBEsol": 0.76}, {"member": "a vacancy of O (built at O308), 2.0 Å into the amorphous HfO₂ from the electrode's outer plane at interface 2: O248, 2.6 Å from the defect's centre, with bonds to three Hf and one Ta", "note": "With the defect, N7 lies 2.7 Å from its own site in the clean stack; N7 has moved onto the site of O308; 4 bonds beyond the defect's own atoms have formed or broken, so the changes include a rearrangement of the stack.", "r²SCAN": 0.02, "LAK": 0.02, "PBEsol": 0.01}], "agreement": {"margin": 0.1, "all methods": {"on_each_member's_sign": {"agree": 2, "disagree": 0, "too_close_to_tell": 2}, "on_each_pair's_order": {"agree": 5, "disagree": 0, "too_close_to_tell": 1}}, "LAK against r²SCAN": {"on_each_member's_sign": {"agree": 2, "disagree": 0, "too_close_to_tell": 2}, "on_each_pair's_order": {"agree": 5, "disagree": 0, "too_close_to_tell": 1}, "mean_difference": 0.0175, "mean_absolute_difference_as_percent_of_the_mean_size": 6.3, "mean_absolute_difference_in_changes_between_members_as_percent_of_their_mean_size": 7.4}, "PBEsol against r²SCAN": {"on_each_member's_sign": {"agree": 2, "disagree": 0, "too_close_to_tell": 2}, "on_each_pair's_order": {"agree": 5, "disagree": 0, "too_close_to_tell": 1}, "mean_difference": -0.0475, "mean_absolute_difference_as_percent_of_the_mean_size": 14.8, "mean_absolute_difference_in_changes_between_members_as_percent_of_their_mean_size": 15.1}}}, {"quantity": "the change that the defect makes in an atom's Ta 4f binding energy, in eV", "methods_and_checks": ["XPS binding energies by ΔSCF in VASP 6.6.1, with plane waves to 420 eV and PAW potentials, in the meta-GGA r²SCAN, the meta-GGA LAK and the GGA PBEsol, each self-consistent. A binding energy is the total energy with one core electron taken from one atom, less the ground state's, with the atoms held. The valence electrons relax about the hole. The hole is spherical and has no spin, and the other core electrons are frozen, so there are no multiplets, spin–orbit splittings, satellites or widths. The structures were relaxed beforehand in our DFT code's r²SCAN. The runs have the one k-point (¼, ¼, 0), 0.2 eV of Gaussian smearing and no spin. The electron goes to the Fermi level, so the cell stays neutral. The hole's periodic images are removed by this study's own model of a Gaussian charge between grounded plates, with the oxide's calculated optical permittivity. The metal's electrons screen the hole, partly on its own atom, whose gain is counted in the bands within about 1 eV of the Fermi level. Holes are made only in the metal and within about 5.5 Å of it, since in so small a cell a further one and its images can pull the oxide's conduction band down to the Fermi level. The defect has the lowest form that a search found near its site, from starts that were built by rule or proposed by learned potentials. It's named as it was built, and its bonds show what it became. Only a few of the added and near atoms have a hole. Most near ones were picked for a bond to an added atom or for the largest change of their potential in our DFT code, so they aren't typical. The Fermi level sets its charge. Its own images are removed by that model too, with the static permittivity and a charge that is fitted to the far atoms' levels. Each binding energy is calculated as a difference from the same line in a gas. A shift uses no measured value. Against measurements, this study's HSE06 values (r²SCAN's at metals) were off on average by 0.32 eV (28.4%) in 55 shifts of atoms at interfaces or defects (with the right sign in 50 of the 51 of 0.3 eV or more), 0.33 eV (12.1%) in 16 shifts between layers (with the right sign in 16 of the 16 of 0.3 eV or more) and 0.42 eV (42% of a typical shift of 1 eV) in 38 lines counted from another element's or from a metal's Fermi level. Our marks are 25% with nine right signs in ten for each of the first two groups, and 0.5 eV for the third. By those, the first misses. Without GeO₂'s values, whose miss led us to change Ge's PAW file, the first group was 0.29 eV (26.6%) off, and the first misses. 49 more measured values have no calculated one. A measured peak's assignment to a bonding is itself often inferred, and some were measured on another shell, as Ga's and Ge's 3d. As a test of the frozen core, HSE06's shifts between gas molecules were set against all-electron ΔSCF in PySCF: Ta 4f was, in one shift, 0.02 eV (1%) too small. Each value is one atom's, in one small model, and atoms of one bonding differ by a few tenths of an eV in a glass. The core is frozen but for the hole."], "members": [{"member": "a vacancy of O (built at O263), 2.0 Å into the amorphous HfO₂ from the electrode's outer plane at interface 1: Ta126, 2.0 Å from the defect's centre, with bonds to five N and one O", "note": "With the defect, N114 lies 2.1 Å from its own site in the clean stack; 6 bonds beyond the defect's own atoms have formed or broken, so the changes include a rearrangement of the stack. ", "r²SCAN": 0.04, "LAK": 0.07, "PBEsol": 0.0}, {"member": "a vacancy of O (built at O308), 2.0 Å into the amorphous HfO₂ from the electrode's outer plane at interface 2: Ta12, 1.9 Å from the defect's centre, with bonds to five N", "note": "With the defect, N7 lies 2.7 Å from its own site in the clean stack; N7 has moved onto the site of O308; 4 bonds beyond the defect's own atoms have formed or broken, so the changes include a rearrangement of the stack.", "r²SCAN": 0.16, "LAK": 0.2, "PBEsol": 0.09}], "agreement": {"margin": 0.1, "all methods": {"on_each_member's_sign": {"agree": 0, "disagree": 0, "too_close_to_tell": 2}, "on_each_pair's_order": {"agree": 0, "disagree": 0, "too_close_to_tell": 1}}, "LAK against r²SCAN": {"on_each_member's_sign": {"agree": 1, "disagree": 0, "too_close_to_tell": 1}, "on_each_pair's_order": {"agree": 1, "disagree": 0}, "mean_difference": 0.035, "mean_absolute_difference_as_percent_of_the_mean_size": null, "mean_absolute_difference_in_changes_between_members_as_percent_of_their_mean_size": 8.3}, "PBEsol against r²SCAN": {"on_each_member's_sign": {"agree": 0, "disagree": 0, "too_close_to_tell": 2}, "on_each_pair's_order": {"agree": 0, "disagree": 0, "too_close_to_tell": 1}, "mean_difference": -0.055, "mean_absolute_difference_as_percent_of_the_mean_size": null, "mean_absolute_difference_in_changes_between_members_as_percent_of_their_mean_size": 25.0}}}]}